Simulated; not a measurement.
{"step": "cyclo[CH2CHCHCHCHCHCHCH]* + O* → cyclo[CCHCH2CHCHCHCHCH]* + OH*", "face": "Rh(100)", "about": "Part of a network of reactions for the thermal atomic layer deposition of Rh on itself. The slab was cut from the crystal at rev-vdW-DF2's lattice (a = 3.811 Å), and is 7.6 Å thick, with its lowest 60% of atoms held. In rev-vdW-DF2 its surface energy is 14% above that of the lowest face that was tried, (111). In rev-vdW-DF2's tests of this slab with Cl, CO and an adatom, a finer k-mesh than the energies' moved an energy of adsorption by up to 0.01 eV (0.6%), a wider cell (where the site was the same) by 0.007 eV (0.4%), and more held layers by 0.02 eV (1.1%), where the percentages are of those energies' mean size.", "method": "Plane-wave PAW DFT in our DFT code. rev-vdW-DF2 made the structures and vibrations, from starts that learned potentials proposed, and r²SCAN+rVV10, optB88-vdW and RPBE are single points on those structures. optB88-vdW is close kin to rev-vdW-DF2, so their agreement shows little, and RPBE has no dispersion, so it binds large fragments too weakly. A star marks what is adsorbed. Each fragment is alone in its cell on a clean face, where a film that grows is crowded and rough. Energies are electronic, with no zero-point energy unless they say so. The slab is Rh80, with its lowest 48 atoms held, in a cell of 1.16 nm² by 25 Å, with a dipole correction. Its k-mesh is 2×2 shifted for structures and 3×3 for energies, which are extrapolated from a Gaussian smearing of 0.2 eV. Each energy had a search for lower electronic states. rev-vdW-DF2's also tested for a magnet, and the other methods have spin only where it found one. Wavenumbers are with the slab held still, so by the reduced mass the stretch of a bond to one of its atoms is too low, by up to about half where that atom is much the lighter. Reactants and products are each at their lowest found, and apart, from runs that aren't among those timed here. Atoms count as bonded within 1.22 times the sum of their covalent radii plus 0.1 Å, and hollows of different stacking aren't told apart.", "search": "The learned potential PET-MAD began 18 scans and 40 guesses with the bonds half made, and refined the lowest, which it also tried at 24 other places. Another learned potential climbed from 32 copies of the lowest tops. DFT tried 1 of the lowest paths, and a lower one may exist. Moves between sites and conformers are taken to be faster than the step. One calculator jumped between all these structures, which is the likely cause of any warning on its trajectory's energy.", "known_errors": ["Against 15 barriers of small molecules on Ru, Rh, Ir and NiAl, derived from measurements (three are those of functionals that match molecular beams, one of them RPBE), the mean absolute error was 0.41 eV (46% of the mean size) in rev-vdW-DF2, 0.50 (55%) in r²SCAN+rVV10, 0.35 (39%) in optB88-vdW and 0.16 (18%) in RPBE. On average rev-vdW-DF2 put the 7 from the gas 0.56 eV (77%) too low, the 5 splittings on the surface 0.29 eV (31%) too low and the 3 recombinations 0.28 eV (22%) too high. In rev-vdW-DF2, 29 differences between them of over 0.2 eV (0.87 on average) were 58% off, and 86% had the right sign. So rev-vdW-DF2 missed our pass mark (0.2 eV and 25%, with differences under 50% off and 85% right in sign). RPBE met it. Trends between faces are barely tested. No measured case had a halogen, a precursor or a large ligand, or was on Mo or a silicide.", "A random 162 steps were searched again on PET-MAD alone, about three times as hard and from another seed. In rev-vdW-DF2 its top was over 0.1 eV lower (about 14% of a typical barrier) in 24, and that much higher in 11. Only 10 of the lower ones were converged saddles that lead to the products, and those were at most 0.5 eV lower.", "As a test of the program alone, VASP made r²SCAN+rVV10 single points on the same structures for 1099 steps of smaller fragments without spin. Its barriers differed from our DFT code's by a mean 0.004 eV (0.6% of their mean size), and by at most 0.03."], "outcome": "The top is a saddle that was converged on DFT's forces, with a negative curvature along its mode. DFT relaxations from its two sides gave the structures before and after it. Those could stop at 0.05 eV/Å, so either may be a shelf and no true minimum.", "top_above_the_reactants_eV": {"rev-vdW-DF2": 1.03, "r²SCAN+rVV10": 1.11, "optB88-vdW": 1.09, "RPBE": 1.08, "range": "0.08 eV, 7% of their mean size (0.08 eV without RPBE)"}, "reaction_energy_eV": {"rev-vdW-DF2": 0.2, "r²SCAN+rVV10": 0.18, "optB88-vdW": 0.27, "RPBE": 0.22, "range": "0.09 eV, 41% of their mean size (0.09 eV without RPBE)", "signs": "agree"}, "rates": {"about": "By transition-state theory, at kT/h over the highest in free energy of the top and the two sides, with no tunnelling, diffusion or count of equivalent paths. Where two fragments meet, a constant is per site, and is to be multiplied by both coverages. The adsorbate's atoms vibrate harmonically on a rigid slab, with imaginary modes and those under 50 cm⁻¹ raised to that, which understates the entropy of what is loosely bound.", "°C": [200, 300, 400], "forward": {"rev-vdW-DF2_zero_point_change_to_the_top_eV": -0.16, "rev-vdW-DF2_prefactor_over_the_top_at_300_°C_per_s": "1.7e+12", "log10_rate_constant_per_s": {"rev-vdW-DF2": [2.9, 4.6, 5.7], "r²SCAN+rVV10": [2.0, 3.8, 5.1], "optB88-vdW": [2.3, 4.0, 5.3], "RPBE": [2.4, 4.1, 5.3], "range": [0.9, 0.8, 0.6], "range_without_RPBE": [0.9, 0.8, 0.6]}}, "backward": {"rev-vdW-DF2_zero_point_change_to_the_top_eV": -0.12, "rev-vdW-DF2_prefactor_over_the_top_at_300_°C_per_s": "2.6e+12", "log10_rate_constant_per_s": {"rev-vdW-DF2": [4.9, 6.2, 7.1], "r²SCAN+rVV10": [3.8, 5.3, 6.4], "optB88-vdW": [5.0, 6.3, 7.2], "RPBE": [4.5, 5.9, 6.9], "range": [1.2, 1.0, 0.8], "range_without_RPBE": [1.2, 1.0, 0.8]}}}, "in_rev-vdW-DF2": {"apart": {"cyclo[CH2CHCHCHCHCHCHCH]*": "C to 1 Rh (×7)", "O*": "O to 4 Rh", "cyclo[CCHCH2CHCHCHCHCH]*": "C to 2 Rh; C to 1 Rh (×6)", "OH*": "O to 2 Rh"}, "along_the_path": {"before": {"eV_against_the_top_on_the_structures_mesh": -0.93, "parting_C14–H15_Å": 1.09, "forming_H15–O18_Å": 2.14, "bonded": "C to 1 Rh (×6); C to 2 Rh; O to 2 Rh"}, "top": {"eV_against_the_top_on_the_structures_mesh": 0.0, "parting_C14–H15_Å": 1.47, "forming_H15–O18_Å": 1.14, "bonded": "C to 1 Rh (×6); C to 2 Rh; O to 2 Rh"}, "after": {"eV_against_the_top_on_the_structures_mesh": -0.25, "parting_C14–H15_Å": 2.27, "forming_H15–O18_Å": 0.98, "bonded": "C to 1 Rh (×6); C to 2 Rh; O to 2 Rh"}}, "at_the_top": {"bonds_to_the_slab_Å": {"C1–Rh(s)": [2.17], "C3–Rh(s)": [2.21], "C5–Rh(s)": [2.17], "C7–Rh(s)": [2.16], "C12–Rh(s)": [2.12], "C14–Rh(s)": [2.17, 2.38], "C16–Rh(s)": [2.16], "O18–Rh(s)": [2.01, 2.01]}, "own_bonds_Å": {"C1–C3": 1.43, "C3–C5": 1.46, "C5–C7": 1.43, "C7–C9": 1.52, "C9–C12": 1.52, "C12–C14": 1.43, "C1–C16": 1.46, "C14–C16": 1.44}, "bader_charge_e": -0.84, "bader_charges_e": {"C1": -0.08, "C3": -0.07, "C5": -0.09, "C7": -0.07, "C9": 0.06, "C12": -0.07, "C14": -0.3, "C16": -0.07, "O18": -0.88}, "work_function_eV": {"clean": 5.37, "with_it": 4.49}, "d_band_centre_of_the_bonded_atoms_when_clean_eV": -1.69, "largest_move_of_a_slab_atom_Å": 0.17, "wavenumbers_cm-1": "940i 99 108 139 168 253 282 316 324 349 360 381 428 462 474 530 565 582 672 717 751 759 787 813 836 848 855 903 933 977 1041 1069 1145 1174 1216 1241 1260 1272 1294 1336 1351 1391 1393 1410 1422 1431 2836 2878 2954 2964 2972 2984 2986 3016", "structure_Å": "C1 0.00 0.00 2.24; H2 1.00 -0.23 2.63; C3 -0.84 -1.16 2.14; H4 -0.31 -2.08 2.44; C5 -2.28 -1.35 2.05; H6 -2.55 -2.42 2.13; C7 -3.36 -0.44 2.24; H8 -4.32 -0.95 2.40; C9 -3.31 0.90 2.95; H10 -4.34 1.15 3.25; H11 -2.72 0.80 3.88; C12 -2.77 2.09 2.17; H13 -3.32 3.02 2.36; C14 -1.38 2.24 1.88; H15 -1.30 3.71 1.82; C16 -0.22 1.44 2.16; H17 0.60 2.00 2.62; O18 -1.45 4.80 1.52; Rh(s) -0.09 -0.57 0.15; Rh(s) -2.89 -0.52 0.13; Rh(s) -2.90 2.12 0.05; Rh(s) -0.10 2.17 0.13; Rh(s) -2.87 4.88 0.08; Rh(s) -0.06 4.91 0.07"}}, "run_times": ["a search for a fragment's poses with the learned potential PET-MAD (97 atoms): 714 s on 16 vCPUs (AMD EPYC).", "a search for a step's saddles with the learned potential PET-MAD (98 atoms): 2,555 s on 16 vCPUs (AMD EPYC).", "rev-vdW-DF2 search for a saddle and its ends in our DFT code, with the learned potential PET-MAD choosing the steps (98 atoms): 647 s on 16 vCPUs (AMD EPYC).", "rev-vdW-DF2 relaxation of a slab in our DFT code (80 atoms): 67 s on 16 vCPUs (Intel Xeon).", "rev-vdW-DF2 single point on a slab in our DFT code, with a search for lower electronic states, 3 runs (80 to 98 atoms): 36 to 913 s each on 16 vCPUs (AMD EPYC, Intel Xeon).", "r²SCAN+rVV10 single point on a slab in our DFT code, with a search for lower electronic states, 2 runs (80 to 98 atoms): 157 to 467 s each on 16 vCPUs (AMD EPYC, Intel Xeon).", "optB88-vdW single point on a slab in our DFT code, with a search for lower electronic states, 2 runs (80 to 98 atoms): 129 to 145 s each on 16 vCPUs (Intel Xeon).", "RPBE single point on a slab in our DFT code, with a search for lower electronic states, 2 runs (80 to 98 atoms): 84 to 153 s each on 16 vCPUs (AMD EPYC, Intel Xeon).", "searches for saddles and their ends with a learned potential, and not DFT (98 atoms): 6 s on one shared H100.", "rev-vdW-DF2 force constants of an adsorbate by finite differences in our DFT code, 3 runs (98 atoms): 810 to 1,477 s each on 16 vCPUs (AMD EPYC, Intel Xeon)."]}